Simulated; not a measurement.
{"formula": "HfTiRuIr", "space_group": "F-43m", "property": "Mössbauer parameters", "of": {"nucleus": "99Ru"}, "method": {"name": "r²SCAN", "program": "dft", "known_error": "In our tests its isomer shifts missed 11 measured ones by 0.06 mm/s on average, of a range of 1.9."}, "notes": ["The parameters are for atoms at rest. Velocities are for the γ ray of 89.4 keV.", "The hyperfine field rests on the calculated magnetic order, leaves out its orbital and dipolar parts, which can be as large, and isn't given as a value. In our tests on two oxides, with parallel spins, it was 0.9 and 2.9 times the measured one.", "The isomer shift is against Ru metal, from the density at the nucleus by a straight line that is fitted to the measured shifts of 11 sites. Four of those are complex ions, which we calculated in salts of our own choice.", "The values leave out spin–orbit coupling.", "The remaining notes are on the crystal's structure and ground state.", "The magnetic orders were compared without spin–orbit coupling, which is strong on Ru, and can change which is lowest."], "caution": "The crystal's structure or ground state is in some doubt; see the notes after the results.", "values": {"sites": {"Ru": {"isomer_shift_mm_per_s": -0.16, "quadrupole_coupling_mm_per_s": 0, "contact_hyperfine_field_T": null}}}, "structure": {"cell": {"a": 6.34}, "sites": [["Hf", "4a", 0, 0, 0], ["Ti", "4b", 0.5, 0.5, 0.5], ["Ru", "4c", 0.25, 0.25, 0.25], ["Ir", "4d", 0.75, 0.75, 0.75]], "relaxed_in": "r²SCAN", "starting_structure": "a calculated one from the Alexandria database"}, "ground_state": {"method": "r²SCAN", "program": "dft", "energy_above_hull_meV_per_atom": 99, "magnetic_order": "ferromagnetic", "kind_of_order_is_decided_in_this_method": false}, "notes_on_the_results": {"notes": ["At Ru the calculation gives a contact hyperfine field of +1.3 T, counted as positive along the crystal's net spin moment.", "By Löwdin's projections, Ru's d orbitals hold 7.46 electrons. These counts move charge from anions to cations, so they compare only between sites with like neighbours, and to about 0.03 electron.", "The remaining notes are on the crystal's structure and ground state.", "The magnetic order is undecided, since the lowest states are too close to rank with confidence. DFT often gives a metal weak moments that the real one lacks, so this one's may not be real."]}, "run_times": {"this_property": ["r²SCAN single point with electric field gradients (4 atoms, 25×25×25 k-mesh, spin-polarised): 87 s on 16 vCPUs (Intel Xeon).", "r²SCAN single point with electric field gradients (4 atoms, 18×18×18 k-mesh, spin-polarised): 59 s on 4 vCPUs (AMD EPYC).", "r²SCAN single point (4 atoms, 3,456 k-points, spin-polarised): 86 s on 4 vCPUs (Intel Xeon).", "Together these used 33 vCPU-minutes."]}}